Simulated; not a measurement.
{"formula": "NaNd3GeS7", "space_group": "P6_3", "property": "second-order optical susceptibility", "method": {"name": "r²SCAN perturbation theory to third order, for the electrons at low frequency with the ions held", "program": "Our DFT code, with our own scripts for the figures over directions", "known_error": "In our tests on 17 crystals with gaps over 1.5 eV in r²SCAN, a main entry was typically 15% from the one measured with infrared light and at worst 3 times it, in NaNO₂, and small entries were far rougher."}, "notes": ["The response has local fields but no excitons, and keeps r²SCAN's own gap, which is about 2.4 eV on its k-mesh, though a mesh can miss the band edges.", "d is half of χ⁽²⁾, in Voigt's notation with x along a and z along c. Symmetry, and Kleinman's at low frequency, gives the entries that aren't listed, and all change sign in the inverted crystal.", "A powder's d is Kurtz and Perry's root mean square over orientations, which ignores phase matching. The largest d is a size, without its sign.", "The tests that give the known error had no compound of Nd.", "The remaining notes are on the crystal's structure and ground state.", "Nd is calculated as trivalent, with its 4f electrons held in the core, so their moment and levels are left out. Its PAW file is pslibrary's, regenerated with an added f projector that was set by agreement with VASP.", "The gap in r²SCAN is usually too narrow, but the 4f levels that are left out, above all Pr's and Tb's, can really lie inside a wide gap, and make the real one narrower still."], "structure": {"cell": {"a": 10.282, "c": 5.846}, "sites": [["Na", "2a", 0, 0, 0], ["Nd", "6c", 0.127, 0.3603, 0.2702], ["Ge", "2b", "1/3", "2/3", 0.8542], ["S", "2b", "1/3", "2/3", 0.4806], ["S", "6c", 0.0915, 0.2576, 0.7482], ["S", "6c", 0.1075, 0.5874, 0.0082]], "relaxed_in": "r²SCAN", "starting_structure": "a calculated one from the Materials Project"}, "values": {"powder_d_pm_per_V": 3.14, "largest_d_with_pump_and_harmonic_polarised_alike_pm_per_V": 3.62, "light_polarised_for_that_d": "at θ = 57° from z, at any φ", "d_pm_per_V": {"d31": 3.32, "d33": -1.22}, "refractive_indices_for_light_polarised": {"across c": 2.535, "along c": 2.566}, "miller_ratio_pm_per_V": 0.019}, "ground_state": {"method": "r²SCAN", "program": "our DFT code", "energy_above_hull_meV_per_atom": 3, "magnetic_order_without_4f_moments": "none"}, "notes_on_the_results": {"notes": ["Miller's ratio is the powder's d over the cube of the mean linear susceptibility. The run bounds its own numerical error at 0.07 pm/V in an entry of d."]}, "run_times": {"this_property": ["Our DFT code, r²SCAN DFPT Raman tensors and χ⁽²⁾ with their ground state (24 atoms, 36 k-points, 288-point k-mesh for the field's response in a reduced basis): 34 min on 32 vCPUs (AMD EPYC)."]}}